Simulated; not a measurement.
{"formula": "Cd5TeS4", "space_group": "I-4m2", "property": "point defect", "of": {"defect": "Cd vacancy", "site": ["Cd", "4e", 0, 0, 0.1896]}, "method": {"name": "HSE06 supercell at one k-point, with the atoms held where r²SCAN+rVV10 left them after a search in PBEsol, and corrected for its size", "program": "VASP 6.6.1, with our DFT code for the band gap and the permittivities, and pydefect 0.10.1 for the correction", "known_error": "This sort of defect wasn't checked systematically, but donors' levels deeper than 0.1 eV were 0.3 eV from measured ones on average, and anion vacancies' 0.5 eV; it binds localised holes less deeply than our study in r²SCAN, by up to 2 eV in the widest gaps."}, "notes": ["Charges from +4 to −2 were calculated, in a supercell of 50 atoms whose images lie 9.5 Å apart. There, at one mean-value k-point, away from Γ, VASP relaxed 31 defect structures with PBEsol, and then, with r²SCAN+rVV10, the best at each charge that the defect held. A relaxation stops, often at its first step in the second functional, once it is predicted to gain under 4 meV more in the first or 8 meV in the second, and that gain is counted. One that runs out of steps may have up to 50 meV left. The size correction (after Kumagai and Oba) uses a static permittivity of 9.4 to 9.6 by axis. Of three sites it is on the one that is lowest at a charge of −2, by 0.42 and 0.47 eV in PBEsol. Its other charges were started only there, and on another site its levels may differ.", "The remaining notes are on the crystal's structure and ground state.", "Without spin–orbit coupling, a narrow gap in r²SCAN+rVV10 of a compound of Sb, Te, Hg or Tl can be too wide as well as too narrow.", "With spin–orbit coupling a gap in r²SCAN+rVV10 is usually too narrow, so it needn't be nearer the real one than the gap without."], "caution": "Some of these results are doubtful; see the notes after them.", "structure": {"cell": {"a": 4.256, "c": 29.538}, "sites": [["Cd", "2a", 0, 0, 0], ["Cd", "4e", 0, 0, 0.1896], ["Cd", "4e", 0, 0, 0.4056], ["Te", "2c", 0, 0.5, 0.25], ["S", "4f", 0, 0.5, 0.0472], ["S", "4f", 0, 0.5, 0.6418]], "relaxed_in": "r²SCAN+rVV10", "starting_structure": "a calculated one from the Materials Project"}, "values": {"host_band_gap_eV": 1.38, "stable_charges": [2, 0, -1, -2], "transition_levels": [{"charges": "+2/0", "above_valence_band_eV": 0.09, "below_conduction_band_eV": 1.29}, {"charges": "0/-1", "above_valence_band_eV": 0.74, "below_conduction_band_eV": 0.64}, {"charges": "-1/-2", "above_valence_band_eV": 1.09, "below_conduction_band_eV": 0.3}]}, "ground_state": {"method": "r²SCAN+rVV10", "program": "our DFT code", "energy_above_hull_meV_per_atom": 23, "magnetic_order": "none"}, "notes_on_the_results": {"notes": ["VASP then ran HSE06 on seven of the defect's structures and on the perfect cell, with the atoms held. Those are the states that were stable in r²SCAN or might become so, and the hybrid hasn't tested any other charge. The valence-band top is the perfect cell's highest level, moved by r²SCAN's step from its k-point to the true top, and the gap of 1.4 eV is HSE06's by our DFT code. These values leave out spin–orbit coupling, which narrows the ground state's gap by 0.15 eV.", "As the Fermi level rises through the gap, the defect's charge goes from +2 to 0, then −1, then −2. (+2/0) lies 0.09 eV above the valence-band top and 1.29 eV below the conduction-band bottom. It takes more than one electron at once (negative U), and there the charge +1 lies 0.32 eV higher. (0/−1) lies 0.74 eV above the valence-band top and 0.64 eV below the conduction-band bottom. (−1/−2) lies 1.09 eV above the valence-band top and 0.30 eV below the conduction-band bottom.", "Counting from the valence-band top, the study from r²SCAN+rVV10's energies, in the same gap, has (0/−1) unsettled at 0.48 eV; (−1/−2) at 1.21 eV. That study's energy at a charge of −1 isn't plain r²SCAN's, whose self-interaction tends to spread a carrier. The trapped hole's energy is taken from its orbital, as calculated in the same structure without that carrier.", "At a charge of −2, its 2 nearest S (at first 2.55 Å away) move about 0.05 Å inwards, and its 2 nearest Te (at first 2.78 Å away) move about 0.4 Å inwards. At a charge of −1, with one unpaired electron and 73% of the atoms' spin on two Te, its 2 nearest S (at first 2.55 Å away) move about 0.1 Å inwards, and its 2 nearest Te (at first 2.78 Å away) move about 0.45 Å inwards. At a charge of 0, its 2 nearest S (at first 2.55 Å away) move about 0.15 Å inwards, and its 2 nearest Te (at first 2.78 Å away) move about 0.6 Å inwards, and two Te have formed a bond of 2.84 Å. At a charge of +2, one Te atom nearby moves 3.2 Å, into the empty site, and then has 2 S at 2.65 Å and 1 Te at 2.86 Å.", "With self-interaction taken out, the study in r²SCAN traps a hole 1.21 eV from the valence-band top, at a charge of −1. Methods can differ by half an eV or more on such a carrier, even on one structure.", "At a charge of 0 or above, the vacancy's holes can bond the anions around it in many ways. So further starting structures brought those anions together, or moved one towards the empty site. The most promising new structures, if any, were also relaxed in r²SCAN+rVV10, and count where it finds them clearly lower. A still lower one isn't ruled out. That near the valence-band top, and at so high a charge, (+2/0) may not lie in the gap at all, given the error of the correction for the cell's size. That near the conduction-band bottom, and at so high a charge, (−1/−2) may not lie in the gap at all, given the error of the correction for the cell's size.", "At a charge of +2 it has in effect become Te on Cd's site beside a vacancy of Te. No barrier to that change was calculated, so a plain vacancy may persist, with other levels. Only the nearest neighbours are listed, so longer bonds may be left out.", "The remaining notes are on the crystal's structure and ground state.", "Learned potentials relaxed some other structures of this formula and put them higher, and DFT didn't calculate them, so one may still be lower."]}, "run_times": {"this_property": ["Our DFT code, r²SCAN single point, 2 runs (10 atoms): 16 s (49 k-points) and 19 s (144 k-points) on 4 vCPUs.", "Our DFT code, r²SCAN single point with band energies, 2 runs (10 atoms, 100 k-points): 25 s (bands at 16 k-points) and 37 s (bands at 75 k-points) on 4 vCPUs (AMD EPYC).", "Our DFT code, HSE06 single point with band energies (10 atoms, 81 k-points, bands at 1 k-point): 1.8 min on 16 vCPUs (Intel Xeon).", "Our DFT code, r²SCAN single point with band energies (10 atoms, 81 k-points, bands at 4 k-points): 7 s on 4 vCPUs (AMD EPYC 9R45).", "Our DFT code, r²SCAN DFPT Γ-point phonons, permittivity and Born charges with their ground state (10 atoms, 100 k-points, 675-point k-mesh for the density and further k-points of its own for the field's response): 9 s on one H100 GPU.", "pydefect, finite-size charge corrections, 43 runs: 2 to 5 s each on 4 vCPUs, summing to 1.9 min.", "Its runs, timed or not, include those on the perfect crystal, and the semilocal search for the defect's structures."]}}